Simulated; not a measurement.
{"formula": "Sr2FeAl3O8", "space_group": "P2_1", "property": "infrared spectrum", "method": {"name": "r²SCAN+U (U = 2.5 eV on Fe), from the harmonic vibrations at Γ and the Born charges, with those charges from Berry phases, and with the electronic permittivity in HSE06", "program": "dft", "known_error": "In our tests of r²SCAN on 200 measured infrared and Raman lines of 41 crystals, half of the frequencies were within 1.6% and nine in ten within 7%, soft ones worst, but no intensity was compared with a measurement; none of those tests was on a magnet."}, "notes": ["In our tests HSE06's electronic permittivity was 5% below the measured one in MnO, and 7 to 25% below PBEsol+U's in four oxides.", "By symmetry, the optical modes are 41A + 40B, seen in both Raman and infrared spectra.", "Only a few kinds of bond are examined in naming a mode's motion, so it may also stretch others.", "The lines are at their harmonic, transverse frequencies. Stability away from Γ wasn't calculated. Intensities are areas, averaged over directions and for a mole of the formula as it's written. A relative one has the largest as 100. Brackets give the direction of the field that is absorbed. Only the main shares of the kinetic energy are given.", "The remaining notes are on the crystal's structure and ground state.", "In our tests on oxides, the gap in r²SCAN with a U missed measured ones by 0.5 eV on average, and was about as often too wide as too narrow.", "r²SCAN+U can choose the wrong magnetic order, or give one to a crystal that really has none."], "caution": "The crystal's structure or ground state is in some doubt; see the notes after the results.", "structure": {"cell": {"a": 5.251, "b": 8.865, "c": 8.473, "beta": 93.91}, "sites": [["Sr", "2a", 0.194, 0, 0.0315], ["Sr", "2a", 0.2528, 0.0095, 0.4869], ["Fe", "2a", 0.2941, 0.3362, 0.8093], ["Al", "2a", 0.1934, 0.6746, 0.3257], ["Al", "2a", 0.2166, 0.6808, 0.7104], ["Al", "2a", 0.2759, 0.3485, 0.205], ["O", "2a", 0.0503, 0.8009, 0.8318], ["O", "2a", 0.0933, 0.4981, 0.7323], ["O", "2a", 0.0995, 0.1588, 0.7888], ["O", "2a", 0.1118, 0.7296, 0.5155], ["O", "2a", 0.3414, 0.4977, 0.3378], ["O", "2a", 0.365, 0.4044, 0.0172], ["O", "2a", 0.3834, 0.8247, 0.268], ["O", "2a", 0.4471, 0.1833, 0.2643]], "relaxed_in": "r²SCAN+U (U = 2.5 eV on Fe)", "starting_structure": "a calculated one from the Materials Project"}, "values": {"infrared_active_lines": 81, "strongest_line_cm-1": 756, "its_intensity_km_per_mol": 1077, "total_intensity_km_per_mol": 8720, "highest_polar_longitudinal_frequency_cm-1": 904, "lines": [{"frequency_cm-1": 69, "symmetry": "B (⊥ b)", "relative_intensity": 2, "raman_active": true, "kinetic_energy": "Sr 55%, O 32%"}, {"frequency_cm-1": 76, "symmetry": "A (∥ b)", "relative_intensity": 1, "raman_active": true, "kinetic_energy": "Sr 44%, O 36%"}, {"frequency_cm-1": 87, "symmetry": "A (∥ b)", "relative_intensity": 0, "raman_active": true, "kinetic_energy": "Sr 80%"}, {"frequency_cm-1": 99, "symmetry": "B (⊥ b)", "relative_intensity": 6, "raman_active": true, "kinetic_energy": "Sr 71%, O 21%"}, {"frequency_cm-1": 99, "symmetry": "A (∥ b)", "relative_intensity": 3, "raman_active": true, "kinetic_energy": "Sr 58%, O 28%"}, {"frequency_cm-1": 101, "symmetry": "B (⊥ b)", "relative_intensity": 3, "raman_active": true, "kinetic_energy": "O 57%, Fe 21%"}, {"frequency_cm-1": 107, "symmetry": "A (∥ b)", "relative_intensity": 0, "raman_active": true, "kinetic_energy": "O 45%, Sr 35%"}, {"frequency_cm-1": 111, "symmetry": "A (∥ b)", "relative_intensity": 0, "raman_active": true, "kinetic_energy": "Sr 81%"}, {"frequency_cm-1": 116, "symmetry": "B (⊥ b)", "relative_intensity": 1, "raman_active": true, "kinetic_energy": "Sr 72%, O 17%"}, {"frequency_cm-1": 123, "symmetry": "A (∥ b)", "relative_intensity": 4, "raman_active": true, "kinetic_energy": "Sr 44%, O 44%"}, {"frequency_cm-1": 128, "symmetry": "A (∥ b)", "relative_intensity": 2, "raman_active": true, "kinetic_energy": "Sr 62%, O 21%"}, {"frequency_cm-1": 131, "symmetry": "B (⊥ b)", "relative_intensity": 1, "raman_active": true, "kinetic_energy": "O 60%, Sr 21%"}, {"frequency_cm-1": 135, "symmetry": "B (⊥ b)", "relative_intensity": 4, "raman_active": true, "kinetic_energy": "Sr 62%, O 26%"}, {"frequency_cm-1": 135, "symmetry": "A (∥ b)", "relative_intensity": 1, "raman_active": true, "kinetic_energy": "Sr 42%, O 36%"}, {"frequency_cm-1": 148, "symmetry": "B (⊥ b)", "relative_intensity": 7, "raman_active": true, "kinetic_energy": "O 44%, Sr 39%"}, {"frequency_cm-1": 151, "symmetry": "A (∥ b)", "relative_intensity": 5, "raman_active": true, "kinetic_energy": "O 40%, Fe 32%, Sr 19%"}, {"frequency_cm-1": 164, "symmetry": "A (∥ b)", "relative_intensity": 2, "raman_active": true, "kinetic_energy": "Sr 40%, O 40%, Al 16%"}, {"frequency_cm-1": 165, "symmetry": "B (⊥ b)", "relative_intensity": 3, "raman_active": true, "kinetic_energy": "Sr 70%"}, {"frequency_cm-1": 180, "symmetry": "B (⊥ b)", "relative_intensity": 17, "raman_active": true, "kinetic_energy": "Sr 47%, O 26%, Fe 18%"}, {"frequency_cm-1": 180, "symmetry": "A (∥ b)", "relative_intensity": 2, "raman_active": true, "kinetic_energy": "O 58%, Al 25%"}, {"frequency_cm-1": 190, "symmetry": "B (⊥ b)", "relative_intensity": 1, "raman_active": true, "kinetic_energy": "O 37%, Sr 33%, Fe 24%"}, {"frequency_cm-1": 203, "symmetry": "A (∥ b)", "relative_intensity": 4, "raman_active": true, "kinetic_energy": "O 57%, Fe 17%"}, {"frequency_cm-1": 212, "symmetry": "A (∥ b)", "relative_intensity": 2, "raman_active": true, "kinetic_energy": "O 47%, Fe 28%, Al 20%"}, {"frequency_cm-1": 213, "symmetry": "B (⊥ b)", "relative_intensity": 0, "raman_active": true, "kinetic_energy": "O 74%"}, {"frequency_cm-1": 220, "symmetry": "A (∥ b)", "relative_intensity": 0, "raman_active": true, "kinetic_energy": "O 66%, Al 20%"}, {"frequency_cm-1": 226, "symmetry": "B (⊥ b)", "relative_intensity": 5, "raman_active": true, "kinetic_energy": "O 55%, Al 21%, Fe 17%"}, {"frequency_cm-1": 228, "symmetry": "A (∥ b)", "relative_intensity": 0, "raman_active": true, "kinetic_energy": "O 75%"}, {"frequency_cm-1": 241, "symmetry": "B (⊥ b)", "relative_intensity": 0, "raman_active": true, "kinetic_energy": "O 76%"}, {"frequency_cm-1": 248, "symmetry": "B (⊥ b)", "relative_intensity": 1, "raman_active": true, "kinetic_energy": "O 53%, Al 31%"}, {"frequency_cm-1": 259, "symmetry": "B (⊥ b)", "relative_intensity": 2, "raman_active": true, "kinetic_energy": "O 71%, Al 20%"}, {"frequency_cm-1": 271, "symmetry": "B (⊥ b)", "relative_intensity": 3, "raman_active": true, "kinetic_energy": "O 65%, Al 20%"}, {"frequency_cm-1": 274, "symmetry": "A (∥ b)", "relative_intensity": 0, "raman_active": true, "kinetic_energy": "O 79%"}, {"frequency_cm-1": 285, "symmetry": "B (⊥ b)", "relative_intensity": 0, "raman_active": true, "kinetic_energy": "O 79%"}, {"frequency_cm-1": 288, "symmetry": "A (∥ b)", "relative_intensity": 0, "raman_active": true, "kinetic_energy": "O 60%, Al 32%"}, {"frequency_cm-1": 313, "symmetry": "A (∥ b)", "relative_intensity": 0, "raman_active": true, "kinetic_energy": "O 68%, Al 21%"}, {"frequency_cm-1": 318, "symmetry": "A (∥ b)", "relative_intensity": 0, "raman_active": true, "kinetic_energy": "O 70%, Al 16%"}, {"frequency_cm-1": 323, "symmetry": "B (⊥ b)", "relative_intensity": 1, "raman_active": true, "kinetic_energy": "O 71%"}, {"frequency_cm-1": 344, "symmetry": "A (∥ b)", "relative_intensity": 2, "raman_active": true, "kinetic_energy": "O 79%, Al 16%"}, {"frequency_cm-1": 352, "symmetry": "B (⊥ b)", "relative_intensity": 8, "raman_active": true, "kinetic_energy": "O 73%, Al 22%"}, {"frequency_cm-1": 356, "symmetry": "B (⊥ b)", "relative_intensity": 19, "raman_active": true, "kinetic_energy": "O 58%, Al 32%"}, {"frequency_cm-1": 357, "symmetry": "A (∥ b)", "relative_intensity": 10, "raman_active": true, "kinetic_energy": "O 63%, Al 24%"}, {"frequency_cm-1": 375, "symmetry": "B (⊥ b)", "relative_intensity": 18, "raman_active": true, "kinetic_energy": "O 69%, Al 24%"}, {"frequency_cm-1": 375, "symmetry": "A (∥ b)", "relative_intensity": 0, "raman_active": true, "kinetic_energy": "O 76%, Al 23%"}, {"frequency_cm-1": 387, "symmetry": "A (∥ b)", "relative_intensity": 17, "raman_active": true, "kinetic_energy": "O 65%, Al 33%"}, {"frequency_cm-1": 388, "symmetry": "B (⊥ b)", "relative_intensity": 25, "raman_active": true, "kinetic_energy": "O 62%, Al 32%"}, {"frequency_cm-1": 404, "symmetry": "A (∥ b)", "relative_intensity": 2, "raman_active": true, "kinetic_energy": "O 73%, Al 20%"}, {"frequency_cm-1": 411, "symmetry": "B (⊥ b)", "relative_intensity": 3, "raman_active": true, "kinetic_energy": "O 71%, Al 25%"}, {"frequency_cm-1": 411, "symmetry": "A (∥ b)", "relative_intensity": 0, "raman_active": true, "kinetic_energy": "O 65%, Al 31%"}, {"frequency_cm-1": 430, "symmetry": "B (⊥ b)", "relative_intensity": 24, "raman_active": true, "kinetic_energy": "O 69%, Al 27%"}, {"frequency_cm-1": 459, "symmetry": "B (⊥ b)", "relative_intensity": 4, "raman_active": true, "kinetic_energy": "O 77%, Al 18%"}, {"frequency_cm-1": 460, "symmetry": "A (∥ b)", "relative_intensity": 2, "raman_active": true, "kinetic_energy": "O 85%"}, {"frequency_cm-1": 481, "symmetry": "B (⊥ b)", "relative_intensity": 0, "raman_active": true, "kinetic_energy": "O 81%"}, {"frequency_cm-1": 496, "symmetry": "A (∥ b)", "relative_intensity": 1, "raman_active": true, "kinetic_energy": "O 63%, Al 24%"}, {"frequency_cm-1": 529, "symmetry": "B (⊥ b)", "relative_intensity": 4, "raman_active": true, "kinetic_energy": "O 56%, Al 37%"}, {"frequency_cm-1": 536, "symmetry": "A (∥ b)", "relative_intensity": 12, "raman_active": true, "kinetic_energy": "O 53%, Al 37%"}, {"frequency_cm-1": 565, "symmetry": "B (⊥ b)", "relative_intensity": 12, "raman_active": true, "kinetic_energy": "Al 45%, O 38%, Fe 16%"}, {"frequency_cm-1": 568, "symmetry": "A (∥ b)", "relative_intensity": 0, "raman_active": true, "kinetic_energy": "O 56%, Al 35%"}, {"frequency_cm-1": 583, "symmetry": "A (∥ b)", "relative_intensity": 25, "raman_active": true, "kinetic_energy": "O 56%, Al 29%, Fe 15%"}, {"frequency_cm-1": 589, "symmetry": "B (⊥ b)", "relative_intensity": 27, "raman_active": true, "kinetic_energy": "O 55%, Al 40%"}, {"frequency_cm-1": 602, "symmetry": "A (∥ b)", "relative_intensity": 32, "raman_active": true, "kinetic_energy": "O 49%, Al 48%"}, {"frequency_cm-1": 604, "symmetry": "B (⊥ b)", "relative_intensity": 2, "raman_active": true, "kinetic_energy": "O 58%, Al 30%"}, {"frequency_cm-1": 635, "symmetry": "A (∥ b)", "relative_intensity": 3, "raman_active": true, "kinetic_energy": "Al 56%, O 42%", "motion": "stretches Al–O"}, {"frequency_cm-1": 663, "symmetry": "B (⊥ b)", "relative_intensity": 30, "raman_active": true, "kinetic_energy": "Al 60%, O 39%", "motion": "stretches Al–O"}, {"frequency_cm-1": 670, "symmetry": "A (∥ b)", "relative_intensity": 4, "raman_active": true, "kinetic_energy": "Al 52%, O 47%", "motion": "stretches Al–O"}, {"frequency_cm-1": 679, "symmetry": "B (⊥ b)", "relative_intensity": 19, "raman_active": true, "kinetic_energy": "Al 51%, O 46%", "motion": "stretches Al–O"}, {"frequency_cm-1": 723, "symmetry": "B (⊥ b)", "relative_intensity": 58, "raman_active": true, "kinetic_energy": "O 71%, Al 28%", "motion": "stretches Al–O"}, {"frequency_cm-1": 724, "symmetry": "A (∥ b)", "relative_intensity": 12, "raman_active": true, "kinetic_energy": "O 67%, Al 32%", "motion": "stretches Al–O"}, {"frequency_cm-1": 743, "symmetry": "A (∥ b)", "relative_intensity": 23, "raman_active": true, "kinetic_energy": "O 76%, Al 22%", "motion": "stretches Al–O"}, {"frequency_cm-1": 756, "symmetry": "B (⊥ b)", "relative_intensity": 100, "raman_active": true, "kinetic_energy": "O 76%, Al 22%", "motion": "stretches Al–O"}, {"frequency_cm-1": 769, "symmetry": "A (∥ b)", "relative_intensity": 18, "raman_active": true, "kinetic_energy": "O 74%, Al 23%", "motion": "stretches Al–O"}, {"frequency_cm-1": 779, "symmetry": "B (⊥ b)", "relative_intensity": 40, "raman_active": true, "kinetic_energy": "O 74%, Al 23%", "motion": "stretches Al–O"}, {"frequency_cm-1": 788, "symmetry": "A (∥ b)", "relative_intensity": 14, "raman_active": true, "kinetic_energy": "O 72%, Al 28%", "motion": "stretches Al–O"}, {"frequency_cm-1": 788, "symmetry": "B (⊥ b)", "relative_intensity": 44, "raman_active": true, "kinetic_energy": "O 76%, Al 24%", "motion": "stretches Al–O"}, {"frequency_cm-1": 812, "symmetry": "A (∥ b)", "relative_intensity": 40, "raman_active": true, "kinetic_energy": "O 75%, Al 25%", "motion": "stretches Al–O"}, {"frequency_cm-1": 815, "symmetry": "B (⊥ b)", "relative_intensity": 27, "raman_active": true, "kinetic_energy": "O 88%", "motion": "stretches Al–O"}, {"frequency_cm-1": 827, "symmetry": "A (∥ b)", "relative_intensity": 13, "raman_active": true, "kinetic_energy": "O 79%, Al 21%", "motion": "stretches Al–O"}, {"frequency_cm-1": 845, "symmetry": "B (⊥ b)", "relative_intensity": 2, "raman_active": true, "kinetic_energy": "O 77%, Al 22%", "motion": "stretches Al–O"}, {"frequency_cm-1": 849, "symmetry": "A (∥ b)", "relative_intensity": 2, "raman_active": true, "kinetic_energy": "O 79%, Al 20%", "motion": "stretches Al–O"}, {"frequency_cm-1": 859, "symmetry": "B (⊥ b)", "relative_intensity": 1, "raman_active": true, "kinetic_energy": "O 71%, Al 29%", "motion": "stretches Al–O"}, {"frequency_cm-1": 864, "symmetry": "A (∥ b)", "relative_intensity": 4, "raman_active": true, "kinetic_energy": "O 82%, Al 17%", "motion": "stretches Al–O"}, {"frequency_cm-1": 870, "symmetry": "B (⊥ b)", "relative_intensity": 17, "raman_active": true, "kinetic_energy": "O 79%, Al 20%", "motion": "stretches Al–O"}]}, "ground_state": {"method": "r²SCAN+U", "program": "dft", "energy_above_hull_meV_per_atom": 22, "magnetic_order": "antiferromagnetic", "kind_of_order_is_decided_in_this_method": false}, "notes_on_the_results": {"notes": ["The Born charges, as means over directions and each element's atoms, are 2.47 for Sr, 2.54 for Fe, 2.61 for Al and −1.91 for O. A line's dipole needn't follow from the mean Born charges, since their principal values run from −2.91 to −1.21 for O.", "The remaining notes are on the crystal's structure and ground state.", "The magnetic order is undecided, since the lowest states are too close to rank with confidence.", "The gap depends on the order: in r²SCAN+U and on the same k-points, another state, with a net moment of 5.0 μB per formula unit, has a gap that is 0.11 eV narrower."]}, "run_times": {"this_property": ["r²SCAN+U finite-difference Γ-point phonons with their ground state (28 atoms, 24 k-points, spin-polarised): 20 min on 16 vCPUs (AMD EPYC).", "r²SCAN+U single point with Berry-phase polarisation, 85 runs (28 atoms, 45 k-points, spin-polarised): 39 s to 4.4 min each on 4 vCPUs, summing to 2.0 h.", "HSE06 single point (28 atoms, 12 k-points, spin-polarised): 78 s on 16 vCPUs (AMD EPYC).", "HSE06 DFPT permittivity and Born charges with their ground state (28 atoms, 12 k-points, further k-points of its own for the field's response, spin-polarised): 12 min on 32 vCPUs (Intel Xeon).", "Together these used 20 vCPU-hours."]}}